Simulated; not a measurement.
{"formula": "C7H6Cl2N4", "space_group": "P2_1/c", "property": "point defect", "of": {"defect": "C vacancy", "site": ["C", "4e", 0.2816, 0.1366, 0.1513]}, "method": {"name": "r²SCAN+rVV10 supercell at one k-point, searched from several starting structures in PBEsol, corrected for its size, and set against HSE06's band edges", "program": "VASP 6.6.1, with our DFT code for the band edges and the permittivity, and pydefect 0.10.1 for the correction"}, "notes": ["Only the nearest neighbours are listed, so longer bonds may be left out.", "The remaining notes are on the crystal's structure and ground state.", "In a crystal of molecules, the gap in r²SCAN+rVV10 was typically 35 to 45% narrower than by G₀W₀ in our tests."], "caution": "Some of these results are doubtful; see the notes after them.", "values": {"stable_charges": null, "transition_levels": null, "formation_energy_with_fermi_level_at_valence_band_top_eV": null, "formation_energy_with_fermi_level_in_mid_gap_eV": null}, "structure": {"cell": {"a": 4.127, "b": 10.005, "c": 21.21, "beta": 98.42}, "sites": [["C", "4e", 0.0611, 0.0022, 0.418], ["C", "4e", 0.0725, 0.0125, 0.9248], ["C", "4e", 0.1717, 0.0027, 0.1258], ["C", "4e", 0.1542, 0.1389, 0.4378], ["C", "4e", 0.1704, 0.1426, 0.9438], ["C", "4e", 0.2816, 0.1366, 0.1513], ["C", "4e", 0.3112, 0.6176, 0.6553], ["H", "4e", 0.1573, 0.2154, 0.1216], ["H", "4e", 0.1809, 0.5678, 0.9532], ["H", "4e", 0.2032, 0.0113, 0.5908], ["H", "4e", 0.1988, 0.5719, 0.4496], ["H", "4e", 0.2301, 0.1488, 0.2001], ["H", "4e", 0.5456, 0.1496, 0.1531], ["N", "4e", 0.0108, 0.2481, 0.9107], ["N", "4e", 0.2315, 0.74, 0.6387], ["N", "4e", 0.3879, 0.1742, 0.4842], ["N", "4e", 0.4001, 0.19, 0.9887], ["Cl", "4e", 0.2059, 0.5389, 0.8433], ["Cl", "4e", 0.3892, 0.1036, 0.7794]], "relaxed_in": "r²SCAN+rVV10", "starting_structure": "a measured one from the Crystallography Open Database"}, "ground_state": {"method": "r²SCAN+rVV10", "program": "our DFT code", "energy_above_hull_meV_per_atom": 360, "magnetic_order": "none"}, "notes_on_the_results": {"notes": ["Charges from +2 to −2 were calculated, in a supercell of 228 atoms whose images lie 10.0 Å apart. There, at one mean-value k-point, away from Γ, VASP relaxed 15 defect structures with PBEsol, and then, with r²SCAN+rVV10, the best at each charge that the defect held. A relaxation stops, often at its first step in the second functional, once it is predicted to gain under 4 meV more in the first or 8 meV in the second, and that gain is counted. One that runs out of steps may have up to 50 meV left. The size correction (after Kumagai and Oba) uses a static permittivity of 2.7 to 3.8 by axis. Of three sites it is on the one that is lowest at a charge of 0, by 0.45 and 0.57 eV in PBEsol. Its other charges were started only there, and on another site its levels may differ. Of the seven sites that C has, only three were calculated.", "The band edges are HSE06's, by our DFT code, 3.6 eV apart. Aligned by the mean electrostatic potential, HSE06's valence-band top lies 0.37 eV below r²SCAN+rVV10's, and its conduction-band bottom 0.39 eV above r²SCAN+rVV10's, whose gap is 2.89 eV with the supercell's settings. Unless it is said below, a deep level stays put while those edges move, so its depth changes by that edge's shift.", "The defect's levels aren't settled, since at a charge of −2 a run didn't finish or didn't settle.", "The study goes on without counting those runs of the defect, so none of the numbers below is settled. That leaves no calculated state at a charge of −2, though one there may be stable. It may lie far lower, so any formation energy below may be far too high, and any charge beyond those that were calculated is a guess. The states that are counted give no level in the gap.", "At a charge of 0, one H atom nearby moves 1.7 Å, and then has 1 H at 0.74 Å, while 2 other H atoms move 1.2 to 1.4 Å, and 4 atoms have between them formed 1 H–H bond of 0.74 Å and 1 C–H bond of 1.08 Å.", "Formation energy, not settled: 0.82 eV with the Fermi level in mid-gap (0.82 eV at the valence-band top and 0.82 eV at the conduction-band bottom), with a chemical potential, counted from the element at 0 K, of 0.00 eV for C, in equilibrium with elemental C and solid C₂Cl₆ from the Materials Project. By these energies the crystal can't form from Cl₂, H₂ and N₂ at 1000 K and 1 bar (−1.20 eV for Cl, −0.71 eV for H and −1.03 eV for N), so, of the growths that its competing phases allow, the one that needs the least of those gases is taken, whether or not it is the best. These energies put the crystal 354 meV per atom above its competing phases of other formulas, so it is taken as level with them, which narrows the chemical potentials' range or fixes them.", "At a charge of −2 at least one starting structure didn't settle, or rearranged the whole cell, and is left out.", "The remaining notes are on the crystal's structure and ground state.", "Its volume ends 6% smaller than in the measured structure from which it began. The calculation leaves out thermal and zero-point expansion."], "on_the_method": {"known_error": "This sort of defect wasn't checked systematically, but donors' levels deeper than 0.1 eV were 0.4 eV from measured ones on average, and anion vacancies' 0.6 eV; formation energies were 0.5 eV off for Schottky and Frenkel pairs, nearly all in halides, and a like calculation of neutral oxygen vacancies was 0.8 eV off."}}, "run_times": {"this_property": ["Our DFT code, r²SCAN single point, 2 runs (76 atoms): 12 s (12 k-points) and 17 s (48 k-points) on 16 vCPUs (Intel Xeon).", "Our DFT code, r²SCAN single point with band energies, 4 runs (76 atoms): from 11 s (12 k-points, bands at 8 k-points) to 31 s (12 k-points, bands at 42 k-points) on 16 vCPUs (Intel Xeon), summing to 70 s.", "Our DFT code, HSE06 single point with band energies (76 atoms, 10 k-points, bands at 2 k-points): 4.5 min on 32 vCPUs (Intel Xeon).", "Our DFT code, r²SCAN DFPT Γ-point phonons, permittivity and Born charges with their ground state (76 atoms, 20 k-points, further k-points of its own for the field's response): 4.7 min on 16 vCPUs (Intel Xeon).", "pydefect, finite-size charge corrections, 10 runs: 4 to 6 s each on 4 vCPUs, summing to 47 s.", "Its runs, timed or not, include those on the perfect crystal, and any on an element, but not those behind its hull of competing phases."]}}